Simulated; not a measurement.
{"formula": "AgZrSi2O7", "space_group": "C2", "property": "effective masses", "method": {"name": "r²SCAN without spin–orbit coupling or phonons, as the bare bands' conductivity masses, averaged over each edge's carriers at 300 K", "program": "The DFT code and BoltzTraP2 26.3.1"}, "notes": ["A carrier's mass is the harmonic mean over directions.", "The distance to the next band is the least at one k-point, among the states within 0.1 eV of the edge.", "The moments are held in their order, which a real crystal may have lost at 300 K. Another order, even of nearly the same energy, can halve or double a heavy mass.", "Values are capped at 50 mₑ. A heavier mass is only rough, and the interpolation's noise can make it far too light.", "The remaining notes are on the crystal's structure and ground state.", "r²SCAN can choose the wrong magnetic order, or give one to a crystal that really has none."], "caution": "Some of these results are doubtful; see the notes after them.", "values": {"electron_mass_mₑ": 7.8, "electron_masses_by_direction_mₑ": {"at 5° from [101]": 3.5, "at 21° from c": 13, "along b": "over 50"}, "electron_density_of_states_mass_mₑ": 7.5, "effective_density_of_conduction_states_at_300_K_per_cm3": 5.2e+20, "distance_to_the_next_conduction_band_of_its_spin_eV": 3.99, "hole_mass_mₑ": 5.5, "hole_masses_by_direction_mₑ": {"along b": 4.0, "along [101]": 4.3, "at 19° from [10−1]": 15}, "hole_density_of_states_mass_mₑ": 7.7, "effective_density_of_valence_states_at_300_K_per_cm3": 5.4e+20, "distance_to_the_next_valence_band_of_its_spin_eV": 0.19}, "structure": {"cell": {"a": 6.837, "b": 8.579, "c": 4.77, "beta": 103.77}, "sites": [["Ag", "2a", 0, 0, 0], ["Zr", "2a", 0, 0.6168, 0], ["Si", "4c", 0.2041, 0.2903, 0.4141], ["O", "2b", 0, 0.2321, 0.5], ["O", "4c", 0.1214, 0.8015, 0.2866], ["O", "4c", 0.1718, 0.4559, 0.251], ["O", "4c", 0.2463, 0.6535, 0.7999]], "relaxed_in": "r²SCAN", "starting_structure": "a calculated one from the Open Quantum Materials Database"}, "ground_state": {"method": "r²SCAN", "program": "dft", "energy_above_hull_meV_per_atom": 72, "magnetic_order": "antiferromagnetic"}, "notes_on_the_results": {"notes": ["Electrons: 3.46 mₑ at 5° from [101], 12.9 at 21° from c and 63 along b, with a harmonic mean of 7.84. Their density-of-states mass, with all bands and valleys, is 7.54 mₑ. At the edge's own wavevector, the next band of its spin lies 4.57 eV higher. Among the states within 0.1 eV of the edge, that vertical distance falls to about 3.99 eV.", "The gap of these bands, 0.77 eV, is well under HSE06's, 2.09, so their edges may be other states than the real ones, or have other shapes.", "The magnetic cell is twice as large as the crystal's primitive cell. That folds the bands, so the next band can be the same one, brought from another wavevector.", "The remaining notes are on the crystal's structure and ground state.", "Without a U, the gap in r²SCAN of a compound with moments on an open d shell can be several times too narrow."], "on_the_method": {"known_error": "We have no test on magnets or on bands as narrow as its electrons' and holes', whose masses depend strongly on the functional, and whose real carriers often hop as small polarons."}}, "run_times": {"this_property": ["r²SCAN single point with band energies, 6 runs (22 atoms, 144 k-points, spin-polarised): from 19 s (bands at 1 k-point) to 2.3 min (bands at 320 k-points) on 16 vCPUs (AMD EPYC), summing to 6.8 min.", "BoltzTraP2, band interpolation and Boltzmann transport (22 atoms, 10 bands, 426 irreducible k-points): 9 s on 4 vCPUs (AMD EPYC).", "Together these used 1.8 vCPU-hours."]}}